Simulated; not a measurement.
{"formula": "AgSc(SeO4)2", "space_group": "C2/m", "property": "electronic permittivity and Born charges", "method": {"name": "HSE06 perturbation theory, with the ions held, on the structure from r²SCAN", "program": "dft", "known_error": "In our tests of HSE06 on 19 crystals without moments, the electronic permittivity was typically 2% from the measured one, and at worst 35% too low."}, "notes": ["The indices and the reflectance, at normal incidence, hold well below the gap and above the vibrations, and the polarisability is by Clausius and Mossotti's relation. A single permittivity is a mean over directions, and the single index and the reflectance follow from the mean electronic permittivity. The principal indices are listed lowest first, and the birefringence is their spread.", "Tensors have x along a and y in the plane of a and b, and a Born tensor is that of the atom at its site's listed position, with a row for each direction of the field. An element's sites are numbered in the structure's order.", "The structure's stability wasn't tested in HSE06.", "The remaining notes are on the crystal's structure and ground state.", "r²SCAN puts Cu's and Ag's filled d levels too high, so such a compound's gap is typically 0.8 to 1.5 eV too narrow, and can close."], "values": {"electronic_permittivity": 3.0, "refractive_index": 1.73, "principal_refractive_indices": [1.707, 1.74, 1.75], "birefringence": 0.043, "reflectance_below_the_gap": 0.072, "electronic_polarisability_Å3_per_formula_unit": 16.8, "electronic_permittivity_tensor": [[3.05, 0, 0.05], [0, 3.03, 0], [0.05, 0, 2.93]], "born_charges_e": [{"site": "Ag", "mean": 1.41, "tensor": [[1.5, 0, -0.12], [0, 1.24, 0], [0.22, 0, 1.48]]}, {"site": "Sc", "mean": 4.26, "tensor": [[4.43, 0, 0.92], [0, 4.56, 0], [-0.9, 0, 3.81]]}, {"site": "Se", "mean": 3.78, "tensor": [[3.8, 0, -0.15], [0, 4.13, 0], [0.11, 0, 3.41]]}, {"site": "O1", "mean": -1.78, "tensor": [[-2.74, 0, 0.85], [0, -1.05, 0], [0.98, 0, -1.55]]}, {"site": "O2", "mean": -1.22, "tensor": [[-1.28, 0, -0.33], [0, -0.93, 0], [-0.39, 0, -1.47]]}, {"site": "O3", "mean": -1.81, "tensor": [[-1.37, -0.87, -0.39], [-0.75, -2.53, -0.59], [-0.18, -0.47, -1.52]]}]}, "structure": {"cell": {"a": 8.59, "b": 5.611, "c": 7.308, "beta": 91.4}, "sites": [["Ag", "2a", 0, 0, 0], ["Sc", "2c", 0, 0, 0.5], ["Se", "4i", 0.3531, 0, 0.2694], ["O", "4i", 0.233, 0, 0.4414], ["O", "4i", 0.2693, 0, 0.0695], ["O", "8j", 0.0337, 0.2614, 0.7061]], "relaxed_in": "r²SCAN", "starting_structure": "a calculated one, made by putting other elements into a structure from the Materials Project or the Crystallography Open Database and relaxing it with the learned potential PET-OMat"}, "ground_state": {"method": "r²SCAN", "program": "dft", "energy_above_hull_meV_per_atom": 12, "magnetic_order": "none"}, "run_times": {"this_property": ["HSE06 single point (12 atoms, 30 k-points): 17 s on 16 vCPUs (Intel Xeon).", "HSE06 DFPT permittivity and Born charges with their ground state (12 atoms, 30 k-points, further k-points of its own for the field's response): 71 s on 16 vCPUs (Intel Xeon).", "Together these used 23 vCPU-minutes."]}}